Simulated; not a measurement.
{"formula": "C2H3Cl3GaN", "space_group": "Pnma", "property": "Bader charges", "method": {"name": "r²SCAN+rVV10, with Bader's analysis of the density", "program": "our DFT code", "known_error": "In our tests on over 100 crystals, our DFT code's and VASP's mean charges of an element differed by 0.01 e in the median, and by about 0.3 e at most, in perchlorates, where our DFT code's match a calculation with all the electrons."}, "notes": ["Sites are numbered by element in the order of the structure's list, and are given only where an element's atoms differ by 0.05 e or more.", "A Bader charge is not an oxidation state: in a salt it's usually smaller, and in an alloy it also counts how the atoms share the space.", "Our own script averages the atoms' charges, and gives any maximum of the density on a bond between two like atoms of a non-metal or metalloid to those atoms.", "The remaining notes are on the crystal's structure and ground state.", "In a crystal of molecules, the gap in r²SCAN+rVV10 was typically 35 to 45% narrower than by G₀W₀ in our tests."], "values": {"mean_charges_e": {"Ga": 1.72, "C": 0.56, "N": -1.46, "H": 0.14, "Cl": -0.6}, "charges_of_unlike_sites_e": {"C1": 0.07, "C2": 1.05}, "mean_basin_volumes_Å3": {"Ga": 10.7, "C": 9.9, "N": 21.2, "H": 5.9, "Cl": 35.5}}, "structure": {"cell": {"a": 9.061, "b": 7.246, "c": 10.917}, "sites": [["Ga", "4c", 0.0881, 0.25, 0.1454], ["C", "4c", 0.149, 0.25, 0.5512], ["C", "4c", 0.287, 0.25, 0.4884], ["N", "4c", 0.3983, 0.25, 0.4382], ["H", "4c", 0.0595, 0.25, 0.4842], ["H", "8d", 0.1419, 0.127, 0.6087], ["Cl", "4c", 0.2501, 0.25, 1.001], ["Cl", "8d", 0.0923, 0.0016, 0.2534]], "relaxed_in": "r²SCAN+rVV10", "starting_structure": "a measured one from the Crystallography Open Database"}, "ground_state": {"method": "r²SCAN+rVV10", "program": "our DFT code", "energy_above_hull_meV_per_atom": 200, "magnetic_order": "none"}, "run_times": {"this_property": ["Our DFT code, r²SCAN+rVV10 single point with Bader charges (40 atoms, 60 k-points): 32 s on 16 vCPUs (Intel Xeon)."]}}